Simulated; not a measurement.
{"formula": "CuP2", "space_group": "P2_1/c", "property": "refractive index and optical absorption", "method": {"name": "r²SCAN by independent particles, moved to HSE06's gap, without excitons, local fields, phonons or spin–orbit coupling", "program": "dft", "known_error": "In our tests on 54 crystals with direct gaps over 1.2 eV, it missed the refractive index measured below the gap by 3% on average, while Abbe numbers were about a quarter too high, and absorption near the edge was often only half the measured."}, "notes": ["The onsets share the error of HSE06's gap. In our tests on 80 compounds of Cu or Ag, HSE06 missed the measured gap by 0.35 eV on average, and was usually too narrow.", "Coordinates of k are in the reciprocal axes of the conventional cell."], "caution": "Some of these results are doubtful; see the notes after them.", "values": {"refractive_index_at_long_wavelengths": 3.61, "electronic_permittivity": 13.1, "refractive_index_at_589_nm": 4.45, "refractive_index_at_589_nm_by_polarisation": {"at 18° from c": 4.25, "at 40° from a": 4.53, "along b": 4.59}, "birefringence_at_long_wavelengths": 0.124, "birefringence_at_589_nm": 0.344, "abbe_number": null, "onset_of_direct_absorption_at_1_per_μm_eV": 1.91, "onset_above_band_gap_eV": 0.38, "onset_of_direct_absorption_at_10_per_μm_eV": 2.34, "direct_absorption_at_589_nm_per_μm": 6.0, "efficiency_of_an_ideal_solar_cell_0.5_μm_thick_by_direct_absorption_percent": 21.7}, "measured": ["The measured electronic permittivity is 10.5 ± 1, at room temperature, by spectroscopic ellipsometry, on a polycrystalline film (Crovetto et al., Journal of the American Chemical Society, 2022).", "Measured on CuP2 (monoclinic, P21/c): electronic permittivity 10.5 (film, 300 K, spectroscopic ellipsometry)."], "structure": {"cell": {"a": 5.769, "b": 4.792, "c": 7.507, "beta": 112.52}, "sites": [["Cu", "4e", 0.1459, 0.0399, 0.42], ["P", "4e", 0.2448, 0.7202, 0.6996], ["P", "4e", 0.4072, 0.1164, 0.0807]], "relaxed_in": "r²SCAN", "starting_structure": "a measured one from the Crystallography Open Database"}, "ground_state": {"method": "r²SCAN", "program": "dft", "energy_above_hull_meV_per_atom": 0, "magnetic_order": "none"}, "notes_on_the_results": {"notes": ["Every transition is moved up by 0.54 eV, which makes the least direct gap 1.56 eV, as in HSE06. The band gap in HSE06 is 1.53 eV, and without phonons nothing is absorbed between the two.", "The transition across r²SCAN's least direct gap, at a point near k = (0, 0, 0.19), is weak: its Kane energy 2|p|²/m is 0.08 eV, as a mean over polarisations. The first transition at that point whose mean Kane energy is 1 eV or more lies 1.08 eV higher.", "Direct absorption that is under 1 per μm, but can still matter in a thick piece, begins at the least direct gap of 1.56 eV.", "Some polarisation reaches 1 per μm at 1.83 eV, and at 1.95 eV all of them do, a spread of 0.12 eV.", "Up to 9 eV, the mean ε₂, smoothed, has a peak of 21 at 3.8 eV.", "Light of 589 nm lies above the direct gap, so the index there is the real part of a complex one, which we haven't tested and which can change fast with the wavelength. The mean index rises by 0.6259 from 656 to 486 nm, for an Abbe number of 5.5, which doesn't count, since the crystal absorbs at or near those wavelengths.", "Sunlight (AM1.5G) offers 28.1 mA/cm² above the band gap of 1.53 eV, of which a film 500 nm thick on a mirror, with no reflection at its front, absorbs 19.3. With only the radiative loss of a perfect absorber with that gap, a film's efficiency would be 21.7%.", "The remaining notes are on the crystal's structure and ground state.", "At its size, the gap in r²SCAN is typically 20 to 40% too narrow, by our tests, and can be under half the real one."]}, "run_times": {"this_property": ["HSE06 single point with band energies (12 atoms, 80 k-points, bands at 9 k-points): 4.5 min on 16 vCPUs (Intel Xeon).", "r²SCAN single point with independent-particle optics, 2 runs (12 atoms, 100 k-points): 17 s (1 k-point for the optics, 17 empty bands) and 7.8 min (40 empty bands) on 4 vCPUs (Intel Xeon).", "Together these used 1.8 vCPU-hours."]}}